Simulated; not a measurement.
{"formula": "Mn3Pd4Ge", "space_group": "I4/mmm", "property": "orbital make-up of the electronic states", "method": {"name": "r²SCAN, with Löwdin's projections of the states", "program": "our DFT code", "known_error": "In our tests on 61 crystals, our DFT code and VASP agreed within 0.05 eV on a centre and 1 point on a share nine times in ten, but another choice of orbitals often changes a share by 10 to 60% of itself, and typically moves a centre by 0.1 eV, or by 0.3 for an early metal's d and 0.7 for a metal's p."}, "notes": ["Our DFT code projects the states on free atoms' orbitals, made orthogonal by Löwdin's method, and our own script averages over energy, so counts and shares are approximate.", "A shell's centre is the mean energy of the middle 80% of its filled states, over all its element's atoms, and its marks are the means around their 10% and 90% points. Its count includes its share of the bonds, so a formally empty shell has one too.", "Energies are from the Fermi level, and states are counted down to −12 eV, or −17 for Ge 4s and Ge 4p. A shell may have gaps between its marks, so its centre is a mean and needn't be a level. Weight in a distant band can pull a mark far out, and the centre too.", "Densities of states are of both spins, and are converged to about 5%, except beside narrow peaks and in dips. Those at the Fermi level are averaged over about 0.1 eV, so beside a steep edge they take in its tail.", "The rest of the states lies in shells that aren't named, such as most elements' outer s, or in no orbital, as between the atoms. Most metals' empty p shells aren't projected on, so their neighbours' counts and shares take in part of that weight.", "The remaining notes are on the crystal's structure and ground state.", "r²SCAN can give a metal moments that are too large, or that the real one lacks, and can choose the wrong order.", "r²SCAN's large moments on Mn made several metals' volumes over 5% too large in our tests."], "caution": "The crystal's structure or ground state is in some doubt; see the notes after the results.", "values": {"filled_shells": {"Mn 3d": {"electrons_per_atom": 5.4, "centre_eV": -3.54, "lower_mark_eV": -5.2, "upper_mark_eV": -1.7}, "Pd 4d": {"electrons_per_atom": 9.4, "centre_eV": -3.63, "lower_mark_eV": -5.4, "upper_mark_eV": -1.9}, "Ge 4s": {"electrons_per_atom": 1.5, "centre_eV": -9.18, "lower_mark_eV": -10.9, "upper_mark_eV": -2.0}, "Ge 4p": {"electrons_per_atom": 3.1, "centre_eV": -4.18, "lower_mark_eV": -6.5, "upper_mark_eV": -0.6}}, "states_at_the_fermi_level_per_eV_per_atom": 0.31, "mean_states_per_eV_per_atom_in_ranges_from_the_fermi_level": {"−1.5 to 0 eV": 0.37, "−0.3 to 0 eV": 0.3, "0 to 0.3 eV": 0.37, "0 to 1.5 eV": 0.61}, "shares_at_the_fermi_level_percent": {"Pd 4d": 32, "Ge 4p": 25, "Mn 3d": 21, "Ge 4s": 1, "the rest": 21}, "states_at_the_fermi_level_per_eV_per_atom_of_its_element": {"Mn 3d": 0.17, "Pd 4d": 0.2, "Ge 4s": 0.036, "Ge 4p": 0.61}}, "structure": {"cell": {"a": 4.041, "c": 14.493}, "sites": [["Mn", "2a", 0, 0, 0], ["Mn", "4e", 0, 0, 0.25], ["Pd", "8g", 0, 0.5, 0.123], ["Ge", "2b", 0, 0, 0.5]], "relaxed_in": "r²SCAN", "starting_structure": "a calculated one from the Alexandria database"}, "ground_state": {"method": "r²SCAN", "program": "our DFT code", "energy_above_hull_meV_per_atom": 37, "magnetic_order": "ferrimagnetic", "kind_of_order_is_decided_in_this_method": false}, "notes_on_the_results": {"notes": ["Within 1.5 eV of the Fermi level the density of states, per eV and atom and averaged over about 0.1 eV, is highest (1.03) at +1.30 eV. Within 1.5 eV of the Fermi level it is lowest (0.30) at −0.10 eV.", "The remaining notes are on the crystal's structure and ground state.", "The magnetic order is undecided, since most of the net moment is that of Mn spins, alone or in chains or layers, on which the other spins' couplings largely cancel, and no order was obtained that differs only in that these alternate.", "In its magnetic order, a distortion shifts atoms by up to 0.03 Å, which is averaged out in the structure that is given."]}, "run_times": {"this_property": ["Our DFT code, r²SCAN single point with density of states (8 atoms, 9×9×9 k-mesh, 17×17×17 k-mesh for the density of states, spin-polarised): 83 s on 16 vCPUs (Intel Xeon)."]}}